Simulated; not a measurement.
{"property": "binding energies and charge levels of a defect pair", "host": "β-Si₃N₄", "formula": "Si3N4", "space_group": "P6_3/m", "defect": "B on a site of Si next to an interstitial H", "symbol": "B_Si–H_i", "method": "The defects' values and the gaps are calculated by DFT, and not measured. The main ones are the hybrid HSE06's, with PBE0's and r²SCAN's beside them where those were obtained. The program is the DFT code, a plane-wave PAW code, at 420 eV, with one mean-value k-point in each supercell. In every functional the cell is held at r²SCAN's lattice, and the host's sites and the distances between them are r²SCAN's. At each charge r²SCAN relaxed many starts in the small cell (sites, bonds made or broken, spins and random moves), and the best of those in the main cell. HSE06 then relaxed the best few at the charges that might be stable, with further starts where a carrier might settle on one atom. PBE0, whose gap is wider, relaxed HSE06's lowest states again. Charged cells have Kumagai and Oba's correction (Phys. Rev. B 89, 195205), by our own code, with the static permittivity. Band edges are the perfect crystal's in the same functional, a hybrid's from a coarse mesh plus r²SCAN's change to a fine one, and they aren't shifted to the measured gap. As a check of the size, r²SCAN's lowest structures were relaxed again in the large cell. There is no spin–orbit coupling, dispersion term or vibrational energy. Each run's spin is collinear and fixed. Open shells with no net spin were tried only on dangling bonds in a covalent crystal, or where some moments had turned over by themselves. Holes on separate anions were mostly tried only with parallel spins, so their net spin is undecided.", "known_error": "Against 60 measured levels of pairs, most of them in Si and none a deep one in an oxide, this method's HSE06 missed by 0.09 eV on average and by at most 0.42, so close levels or spins may be in the wrong order, and 14 of the 60 came out metastable or at or beyond a band's edge. Against 18 measured binding energies HSE06 missed by 0.21 eV on average and by at most 0.74, nearly always binding too strongly. Other functionals' values weren't checked against measurements. Levels in wide-gap oxides and nitrides are probably less sure, since they move with the share of exact exchange. The large cell moved about 95% of r²SCAN's levels and bindings by 0.09 eV or less, though it tends to move a layered host's further. Searching 61 defects again, with three times the random moves, found a lower state in HSE06 for 5 of them, by 0.2 to 0.5 eV, and at 7 of 183 stable charges.", "definitions": "The two parts are nearest neighbours of their kinds of site, and an interstitial lies beside its partner or on an atom beside it. A binding energy is the separate parts' energy less the pair's, so it's positive where they attract. At a fixed charge the parts share it in the cheapest way that their counted states allow, which may leave a hole (h⁺) or an electron (e⁻) to the crystal. At a given Fermi level each has its own stable charge, and electrons come and go at that level. A neutral defect is the lowest of its neutral state and its charged ones with their carriers given to the crystal, at the band's edge or self-trapped. Each charge has the lowest sites, shape and spin that were found for it, so a level may join states on unlike sites. Levels are thermodynamic. Stable charges, structures and unlabelled values are HSE06's. A level at or just beyond an edge is of a localised state, and may lie inside the real gap, above all where HSE06's is too narrow. Another functional's values are for the same charges, from its own valence band, and may lie outside its own gap. They're left out where no such state was obtained in it, or its lowest isn't counted. A state isn't counted if a carrier has over 30% of its weight spread on the far half of the atoms, so shallow, hydrogen-like levels are missing, and such a donor or acceptor shows as charged across the gap. Nor is one in which the host breaks down at an extreme charge, by joining its anions with more holes than the parts bring or by further atoms leaving their sites, though most that have a milder charge's shape do count, as do most pairs with v_O at +2. Such states weren't searched in full. A state's energy is its cell's less the perfect cell's, with its electrons exchanged at the valence band's top and no reservoir for its atoms. Its nearest atoms are in Å from its middle. An atom's moment is the spin in its share of the cell, which can be a neighbour's dangling bond's. A small v is a vacancy.", "notes_with_values_in_HSE06_unless_they_name_another_method": [], "band_gap_eV": {"HSE06": 5.78, "PBE0": 6.54, "r2SCAN": 4.99}, "binding_energies": {"at_fixed_charge": [{"reaction": "B_Si(-1) + H_i(+1) → B_Si–H_i(0)", "binding_eV": {"HSE06": 1.2, "PBE0": 1.21, "r2SCAN": 1.22, "r2SCAN_in_the_large_cell": 1.21}}, {"reaction": "B_Si(-1) + H_i(-1) → B_Si–H_i(-2)", "binding_eV": {"HSE06": -0.38, "PBE0": -0.37, "r2SCAN": -0.26, "r2SCAN_in_the_large_cell": -0.27}}], "by_fermi_level_in_HSE06": [{"fermi_level": "the valence band's top", "reaction": "B_Si(0) + H_i(+1) + e⁻ → B_Si–H_i(0)", "binding_eV": {"HSE06": 0.39}}, {"fermi_level": "mid-gap", "reaction": "B_Si(-1) + H_i(+1) → B_Si–H_i(0)", "binding_eV": {"HSE06": 1.2}}, {"fermi_level": "the conduction band's bottom", "reaction": "B_Si(-1) + H_i(-1) → B_Si–H_i(-2)", "binding_eV": {"HSE06": -0.38}}], "between_neutral_defects_in_HSE06": {"binding_eV": {"HSE06": 4.35}, "with_their_carriers_in_the_crystal": []}}, "stable_charges_in_HSE06": [0, -2], "charge_transition_levels": [{"transition": "(0/-2)", "above_valence_band_eV": {"HSE06": 4.12, "PBE0": 4.5, "r2SCAN": 3.42, "r2SCAN_in_the_large_cell": 3.42}, "below_conduction_band_in_HSE06_eV": 1.66}], "levels_of_metastable_charges_between": [{"transition": "(0/-1)", "above_valence_band_eV": {"HSE06": 5.13, "r2SCAN": 4.33}, "below_conduction_band_in_HSE06_eV": 0.64}, {"transition": "(-1/-2)", "above_valence_band_eV": {"HSE06": 3.1, "r2SCAN": 2.5}, "below_conduction_band_in_HSE06_eV": 2.67}], "parts_alone": {"B_Si": {"stable_charges_in_HSE06": [0, -1], "charge_transition_levels": [{"transition": "(0/-1)", "above_valence_band_eV": {"HSE06": 0.81, "PBE0": 1.18, "r2SCAN": 0.34, "r2SCAN_in_the_large_cell": 0.33}, "below_conduction_band_in_HSE06_eV": 4.97}]}, "H_i": {"stable_charges_in_HSE06": [1, -1], "charge_transition_levels": [{"transition": "(+1/-1)", "above_valence_band_eV": {"HSE06": 3.33, "PBE0": 3.71, "r2SCAN": 2.68, "r2SCAN_in_the_large_cell": 2.68}, "below_conduction_band_in_HSE06_eV": 2.45}], "levels_of_metastable_charges_between": [{"transition": "(+1/0)", "above_valence_band_eV": {"HSE06": 3.96, "r2SCAN": 3.14}, "below_conduction_band_in_HSE06_eV": 1.82}, {"transition": "(0/-1)", "above_valence_band_eV": {"HSE06": 2.7, "r2SCAN": 2.21}, "below_conduction_band_in_HSE06_eV": 3.08}]}}, "states": [{"method": "HSE06", "charge": 1, "stable_for_fermi_levels_eV": null, "net_spin_μB": 1, "structure": "One B lies 0.77 Å from a 4-fold site of Si, with 3 N at 1.46 to 1.51 Å and 1 H at 1.87 Å. One H lies between the sites, with 1 N at 1.01 Å. Those two atoms are 1.87 Å apart. Its largest moments, in μB, are 0.58 on N and 0.16 on N.", "energy_eV": {"HSE06": 465.788}, "of_which_Kumagai_Oba_correction_eV": 0.159}, {"method": "HSE06", "charge": 0, "stable_for_fermi_levels_eV": [0.0, 4.12], "net_spin_μB": 0, "structure": "One B lies 0.63 Å from a 4-fold site of Si, with 3 N at 1.47 to 1.52 Å. One H lies between the sites, with 1 N at 1.01 Å. Those two atoms are 2.18 Å apart.", "energy_eV": {"HSE06": 465.752}, "of_which_Kumagai_Oba_correction_eV": 0, "nearest_atoms": ["B 0.89 0.45 0.45", "H -0.89 -0.45 -0.45", "N -1.38 -0.64 0.41", "N 0.29 1.79 0.44", "N 1.26 -0.18 1.76", "N 1.25 -0.19 -0.88", "N -1.21 -0.57 -2.41", "Si -1.48 -2.35 0.45", "Si -2.69 0.47 0.45", "Si 0.39 0.15 -2.40"], "next_state_found": {"method": "HSE06", "higher_by_eV": {"HSE06": 0.18}, "net_spin_μB": 0, "structure": "One H lies between the sites, with 1 N at 1.02 Å. One B lies 0.48 Å from a 4-fold site of Si, with 3 N at 1.50 to 1.52 Å. Those two atoms are 2.12 Å apart."}}, {"method": "HSE06", "charge": -1, "stable_for_fermi_levels_eV": null, "net_spin_μB": 1, "structure": "One H lies between the sites, with 6 N at 2.35 to 2.79 Å and 3 Si at 2.57 to 2.79 Å. One B lies on a 4-fold site of Si, with 4 N at 1.60 to 1.62 Å. Those two atoms are 2.94 Å apart. Its largest moments, in μB, are 0.79 on H.", "energy_eV": {"HSE06": 470.885}, "of_which_Kumagai_Oba_correction_eV": 0.257}, {"method": "HSE06", "charge": -2, "stable_for_fermi_levels_eV": [4.12, 5.78], "net_spin_μB": 0, "structure": "One B lies between the sites, with 1 H at 1.22 Å and 3 N at 1.56 to 1.63 Å. One H lies between the sites, with 1 B at 1.22 Å and 4 N at 2.21 to 2.41 Å. A 4-fold site of Si is empty, 1.09 Å from the B and 2.31 Å from the H. Those two atoms are 1.22 Å apart.", "energy_eV": {"HSE06": 473.986}, "of_which_Kumagai_Oba_correction_eV": 0.952, "nearest_atoms": ["B -0.05 0.00 0.00", "H 1.01 0.60 0.00", "N -1.14 1.12 0.00", "N -0.01 -0.90 -1.36", "N -0.01 -0.90 1.36", "N -2.66 -1.33 0.00", "N 2.38 -1.38 0.00"], "next_state_found": {"method": "HSE06", "higher_by_eV": {"HSE06": 0.08}, "net_spin_μB": 0, "structure": "One H lies between the sites, with 2 Si at 1.59 to 1.60 Å. One B lies on a 4-fold site of Si, with 4 N at 1.58 to 1.64 Å. Those two atoms are 2.58 Å apart."}}, {"method": "HSE06", "charge": -3, "stable_for_fermi_levels_eV": null, "net_spin_μB": 1, "structure": "One B lies between the sites, with 1 H at 1.22 Å and 3 N at 1.55 to 1.64 Å. One H lies between the sites, with 1 B at 1.22 Å and 4 N at 2.22 to 2.48 Å. A 4-fold site of Si is empty, 1.15 Å from the B and 2.37 Å from the H. Those two atoms are 1.22 Å apart. Its largest moments, in μB, are 0.21 on Si.", "energy_eV": {"HSE06": 480.497}, "of_which_Kumagai_Oba_correction_eV": 1.976}, {"method": "HSE06", "charge": -4, "stable_for_fermi_levels_eV": null, "net_spin_μB": 0, "structure": "One Si lies between the sites, with 1 H at 1.48 Å and 3 N at 1.73 to 1.79 Å. One B lies on a 4-fold site of Si, with 4 N at 1.50 to 1.60 Å. One H lies between the sites, with 1 Si at 1.48 Å. A 4-fold site of Si is empty, 1.14 Å from the Si, 3.13 Å from the B and 2.59 Å from the H. Of the host's other atoms, these have drawn together: Si–Si from 3.05 to 2.42 Å and Si–Si from 3.05 to 2.53 Å.", "energy_eV": {"HSE06": 486.199}, "of_which_Kumagai_Oba_correction_eV": 3.317}], "search": {"charges_tried": [-4, -3, -2, -1, 0, 1, 2], "r2SCAN_relaxations_in_the_small_cell": 431, "r2SCAN_relaxations_in_the_main_cell": 43, "HSE06_relaxations": 21}, "host_crystal": {"lattice": "relaxed in r²SCAN", "primitive_cell_Å": ["0.0000 0.0000 -2.9056", "3.8027 -6.5865 0.0000", "-7.6055 0.0000 0.0000"], "atoms_Å": ["Si -4.0126 -3.9121 -2.1792", "Si 0.2099 -2.6744 -0.7264", "Si 1.3817 -5.4311 -0.7264", "Si -5.1844 -1.1554 -2.1792", "Si -2.2112 -1.5190 -2.1792", "Si -1.5916 -5.0676 -0.7264", "N -3.8027 -2.1955 -2.1792", "N 0.0000 -4.3910 -0.7264", "N -2.4278 -4.6168 -2.1792", "N -1.3750 -1.9697 -0.7264", "N -4.8211 -4.4109 -0.7264", "N 1.0184 -2.1756 -2.1792", "N 1.4094 -6.3806 -2.1792", "N -5.2121 -0.2059 -0.7264"], "static_permittivity_in_r2SCAN_xx_yy_zz": [7.7, 7.7, 7.7], "supercells": {"small": {"atoms": 84, "nearest_image_Å": 9.6}, "main": {"atoms": 168, "nearest_image_Å": 13.2, "matrix": [[0, 2, 1], [0, 1, -1], [-4, -1, 0]], "k_point": [0.105, -0.188, -0.292]}, "large": {"atoms": 336, "nearest_image_Å": 16.3}}}, "run_times": ["search of many r²SCAN relaxations, four at a time, in the small cell, 11 runs (84 to 85 atoms): 619 to 1,344 s each on 16 vCPUs (AMD EPYC).", "r²SCAN relaxation, in the main cell, 44 runs: 37 to 251 s each on 8 vCPUs (AMD EPYC).", "HSE06 band edges, in the primitive cell (14 atoms): 13 s on 32 vCPUs (AMD EPYC).", "r²SCAN band edges, in the primitive cell, 2 runs (14 atoms): 4 to 16 s each on 32 vCPUs (AMD EPYC).", "HSE06 relaxation, in the main cell, 22 runs: 5 to 19 s each on one H100.", "r²SCAN relaxation, in the large cell: 35 s on 32 vCPUs (AMD EPYC).", "r²SCAN relaxation, in the large cell, 2 runs: 5 s each on one H100.", "PBE0 relaxation, in the main cell, 4 runs: 5 to 9 s each on one H100.", "PBE0 band edges, in the primitive cell (14 atoms): 11 s on 32 vCPUs (AMD EPYC)."]}